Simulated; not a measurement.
{"material": "TiRu on O-terminated diamond(001)", "family": "contacts to diamond", "design": {"semiconductor": "diamond", "face": "(001)", "contact": "TiRu", "termination": "O"}, "name": "TiRu on O-terminated diamond(001)", "semiconductor": "diamond", "semiconductor_face": "(001)", "contact": "TiRu", "contact_structure": "relaxed from COD 1537946", "contact_space_group": "Pm-3m", "spin": "none, so any magnetic order is left out", "terminating_element": "O", "segregated_element": null, "method": "Periodic cells of alternating semiconductor and contact, each with two interfaces and its own orientation of the contact, which takes the strain. The learned potential PET-MAD chose each cell's endings and arrangement. Our DFT code then relaxed all but the semiconductor's middle in r²SCAN (PAW, 480 eV). A barrier joins r²SCAN's Fermi level to the bulk's HSE06 band edges through the electrostatic potential in that middle, with spin–orbit coupling in the valence edge. It and the interface energy are means of the cell's two interfaces. The interface energy is against the bulk semiconductor and the strained contact, whose strain energy is the learned potential's, at the chemical potentials given, which are in the middle of any range that is left free, and against the pure element for any added atoms. That with no reservoir has each cell at the potentials that favour it least, of those that the two crystals allow. A relaxation has settled once its forces are under 0.12 eV/Å and the next step promises under 0.03 eV, or once they are under 0.35 eV/Å and two steps have gained under 0.03 eV.", "check_against_measurements": {"summary": "This method failed its comparison with measurements on such contacts. Against published hole barriers of 38 contacts on bare or terminated diamond, it was 0.62 eV off (root mean square), and 0.31 eV too high on average. The difference between two contacts or terminations was 0.66 eV off, which ties with the 0.67 eV of predicting none. Compounds and interface energies are unchecked. That comparison came before terminated faces were made to keep their order, and a rerun of most of those cases was no better. The calculated gap is 5.30 eV, against a measured 5.47 (as quoted by Baumann and Nemanich, Journal of Applied Physics 83, 2072, 1998). So these values are this method's, and aren't known to be a real contact's.", "properties": {}}, "notes": ["with one cell, the barrier is that of the arrangement found, and another search could give a different one", "the interface energy includes the added atoms' binding, against their own gas or crystal, so it can be negative", "every interface is clean and at 0 K; the search lets the outer 3 to 4 Å of each crystal mix, which for a reactive metal can take up most or all of the contact, as that may be only 11 Å thick", "the search is short and can miss the lowest arrangement, and the barriers have no image lowering or band bending", "the k-mesh is shifted to leave out the zone's centre, so states at a band's very edge aren't sampled; a negative barrier means that the Fermi level lies in the band, and its size is rough", "VASP supplied the band edges' small steps from the k-mesh to the true extrema, and the spin–orbit shift", "each face has one terminating atom for each of its outer atoms, and the search favoured arrangements that keep that layer on it under the contact"], "electron_barrier_eV": 3.8, "hole_barrier_eV": 1.5, "hse06_band_gap_eV": 5.3, "interface_energy_J_per_m2": -4.08, "interface_energy_with_no_reservoir_J_per_m2": -3.41, "values_are": "means over the cells", "cells_without_a_result": 0, "barrier_standard_error_eV": 0.52, "barrier_standard_error_is": "from the 0.52 eV by which such a contact's cells usually scatter", "chemical_potentials_against_the_elements_eV": {"C": 0.0, "Ti": -0.85, "Ru": -0.85}, "cells": [{"contact_face": "(100)", "contact_strains_percent": [3.9, 3.9], "area_angstrom2": 50.7, "formula": "C152O16Ru20Ti25", "electron_barrier_eV": 3.8, "hole_barrier_eV": 1.5, "interface_energy_J_per_m2": -4.08, "k_mesh": [4, 4, 1], "largest_force_eV_per_angstrom": 0.307, "relaxation_settled": true, "thickest_mixed_layer_angstrom": 0.0, "contact_atoms": 45, "contact_atoms_over_3.6_angstrom_from_the_semiconductors": 35, "structure_from_the_learned_potential": {"lattice_angstrom": [[5.035, 5.035, 0.0], [-5.035, 5.035, 0.0], [3.251, -0.355, 33.547]], "species": ["Ti", "Ti", "Ti", "Ti", "Ti", "Ru", "Ru", "Ru", "Ru", "Ru", "Ti", "Ti", "Ti", "Ti", "Ti", "O", "O", "O", "O", "O", "O", "O", "O", "C", "C", "C", "C", "C", "C", "C", "C", "C", "C", "C", "C", "C", "C", "C", "C", "C", "C", "C", "C", "C", "C", "C", "C", "C", "C", "C", "C", "C", "C", "C", "C", "C", "C", "C", "C", "C", "C", "C", "C", "C", "C", "C", "C", "C", "C", "C", "C", "C", "C", "C", "C", "C", "C", "C", "C", "C", "C", "C", "C", "C", "C", "C", "C", "C", "C", "C", "C", "C", "C", "C", "C", "C", "C", "C", "C", "C", "C", "C", "C", "C", "C", "C", "C", "C", "C", "C", "C", "C", "C", "C", "C", "C", "C", "C", "C", "C", "C", "C", "C", "C", "C", "C", "C", "C", "C", "C", "C", "C", "C", "C", "C", "C", "C", "C", "C", "C", "C", "C", "C", "C", "C", "C", "C", "C", "C", "C", "C", "C", "C", "C", "C", "C", "C", "C", "C", "C", "C", "C", "C", "C", "C", "C", "C", "C", "C", "C", "C", "C", "C", "C", "C", "O", "O", "O", "O", "O", "O", "O", "O", "Ti", "Ti", "Ti", "Ti", "Ti", "Ru", "Ru", "Ru", "Ru", "Ru", "Ti", "Ti", "Ti", "Ti", "Ti", "Ru", "Ru", "Ru", "Ru", "Ru", "Ti", "Ti", "Ti", "Ti", "Ti", "Ru", "Ru", "Ru", "Ru", "Ru"], "cartesian_positions_angstrom": [[-0.258, 6.797, -12.796], [2.792, 5.81, -12.802], [-1.253, 3.787, -12.759], [-4.263, 4.786, -12.771], [1.76, 2.785, -12.763], [-2.281, 5.778, -11.355], [-1.254, 8.823, -11.356], [-0.228, 1.784, -11.352], [1.747, 7.794, -11.34], [0.781, 4.827, -11.337], [-0.554, 6.73, -9.72], [3.083, 5.873, -9.723], [-4.158, 4.4, -9.628], [-1.266, 3.775, -9.526], [1.648, 3.226, -9.592], [-0.234, 5.167, -8.457], [-2.224, 7.352, -8.429], [-2.288, 2.381, -8.453], [4.736, 5.234, -8.426], [-2.645, 4.829, -8.35], [0.125, 2.714, -8.346], [0.222, 7.716, -8.279], [2.299, 4.86, -8.284], [-0.489, 5.074, -7.094], [-2.003, 7.508, -7.075], [-2.024, 2.483, -7.091], [4.528, 5.078, -7.074], [-2.146, 4.995, -7.054], [-0.37, 2.56, -7.044], [-0.368, 7.597, -7.022], [2.886, 4.992, -7.022], [-2.434, 6.274, -6.247], [-0.071, 6.304, -6.248], [-0.083, 3.803, -6.242], [-0.088, 8.836, -6.236], [-2.44, 3.76, -6.24], [-0.079, 1.275, -6.246], [2.601, 3.746, -6.233], [2.599, 6.286, -6.245], [-3.775, 6.297, -5.424], [1.248, 8.809, -5.412], [1.267, 6.293, -5.426], [1.255, 3.777, -5.415], [-1.254, 6.285, -5.272], [-1.258, 3.776, -5.27], [-1.256, 1.264, -5.265], [3.776, 3.767, -5.257], [1.25, 2.524, -4.492], [-3.774, 5.034, -4.49], [1.266, 5.039, -4.498], [1.254, 7.548, -4.499], [-1.254, 7.541, -4.408], [-1.259, 5.035, -4.411], [3.776, 5.029, -4.403], [-1.259, 2.518, -4.411], [0.0, 0.0, -3.561], [0.0, 2.518, -3.561], [-2.518, 2.518, -3.561], [-2.518, 5.036, -3.561], [2.518, 2.518, -3.561], [2.518, 5.036, -3.561], [0.0, 5.036, -3.561], [0.0, 7.553, -3.561], [0.0, 1.259, -2.67], [0.0, 3.777, -2.67], [-2.518, 3.777, -2.67], [-2.518, 6.294, -2.67], [2.518, 3.777, -2.67], [2.518, 6.294, -2.67], [0.0, 6.294, -2.67], [0.0, 8.812, -2.67], [-3.777, 3.777, -1.78], [1.259, 1.259, -1.78], [-1.259, 1.259, -1.78], [-1.259, 3.777, -1.78], [-1.259, 6.294, -1.78], [3.777, 3.777, -1.78], [1.259, 3.777, -1.78], [1.259, 6.294, -1.78], [-3.777, 5.036, -0.89], [1.259, 2.518, -0.89], [-1.259, 2.518, -0.89], [-1.259, 5.036, -0.89], [-1.259, 7.553, -0.89], [3.777, 5.036, -0.89], [1.259, 5.036, -0.89], [1.259, 7.553, -0.89], [-2.518, 2.518, 0.0], [-2.518, 5.036, 0.0], [0.0, 0.0, 0.0], [0.0, 2.518, 0.0], [0.0, 5.036, 0.0], [0.0, 7.553, 0.0], [2.518, 2.518, 0.0], [2.518, 5.036, 0.0], [-2.518, 3.777, 0.89], [-2.518, 6.294, 0.89], [0.0, 1.259, 0.89], [0.0, 3.777, 0.89], [0.0, 6.294, 0.89], [0.0, 8.812, 0.89], [2.518, 3.777, 0.89], [2.518, 6.294, 0.89], [-1.259, 1.259, 1.78], [-1.259, 3.777, 1.78], [-3.777, 3.777, 1.78], [1.259, 1.259, 1.78], [1.259, 3.777, 1.78], [1.259, 6.294, 1.78], [-1.259, 6.294, 1.78], [3.777, 3.777, 1.78], [-1.259, 2.518, 2.67], [-1.259, 5.036, 2.67], [-3.777, 5.036, 2.67], [1.259, 2.518, 2.67], [1.259, 5.036, 2.67], [1.259, 7.553, 2.67], [-1.259, 7.553, 2.67], [3.777, 5.036, 2.67], [0.0, 0.0, 3.561], [0.0, 2.518, 3.561], [-2.518, 2.518, 3.561], [-2.518, 5.036, 3.561], [2.518, 2.518, 3.561], [2.518, 5.036, 3.561], [0.0, 5.036, 3.561], [0.0, 7.553, 3.561], [-2.52, 6.292, 4.44], [-2.519, 3.774, 4.449], [2.518, 6.294, 4.445], [-0.009, 1.259, 4.447], [-0.003, 6.293, 4.444], [0.005, 8.812, 4.453], [-0.008, 3.78, 4.452], [2.522, 3.778, 4.454], [1.257, 6.292, 5.327], [-3.782, 6.307, 5.33], [3.768, 6.287, 5.332], [-1.264, 6.298, 5.329], [-1.253, 8.819, 5.341], [-3.772, 3.772, 5.341], [-1.264, 3.789, 5.346], [1.258, 3.769, 5.334], [1.255, 5.041, 6.21], [-1.266, 2.51, 6.212], [-3.782, 5.043, 6.21], [-1.26, 7.549, 6.215], [1.254, 7.536, 6.24], [3.779, 5.048, 6.246], [1.26, 2.51, 6.244], [-1.266, 5.058, 6.248], [0.05, 5.039, 7.114], [-0.06, 2.498, 7.118], [-0.055, 7.533, 7.129], [2.466, 5.062, 7.121], [-2.465, 7.558, 7.12], [-2.469, 2.523, 7.128], [-4.984, 5.032, 7.123], [-2.582, 5.058, 7.127], [-0.024, 3.765, 7.975], [2.498, 3.797, 7.975], [-0.028, 8.793, 7.992], [-2.543, 3.802, 8.0], [0.015, 6.278, 8.073], [0.013, 1.238, 8.066], [-2.499, 6.318, 8.066], [2.544, 6.312, 8.078], [1.217, 3.438, 8.793], [-1.292, 4.12, 8.804], [3.729, 4.089, 8.827], [1.211, 8.478, 8.831], [1.295, 1.746, 8.878], [1.305, 6.764, 8.889], [3.827, 5.802, 8.908], [-1.218, 5.819, 8.908], [-1.384, 3.551, 10.046], [1.129, 4.015, 10.048], [-1.41, 8.461, 10.046], [1.041, 8.956, 10.128], [1.464, 1.57, 10.233], [1.394, 6.535, 10.244], [3.994, 6.012, 10.252], [-1.061, 6.006, 10.276], [-0.054, 7.536, 11.237], [-4.375, 5.408, 11.465], [2.075, 3.223, 11.461], [-0.78, 4.477, 11.537], [2.83, 6.62, 11.617], [4.008, 4.436, 13.16], [-2.023, 6.443, 13.176], [-3.02, 3.442, 13.174], [1.03, 5.423, 13.184], [-0.018, 2.424, 13.182], [-0.012, 7.451, 14.565], [-4.042, 5.439, 14.595], [2.015, 3.414, 14.606], [-1.016, 4.441, 14.624], [3.005, 6.452, 14.645], [-3.033, 3.426, 16.173], [0.995, 5.441, 16.182], [-0.009, 2.417, 16.179], [4.019, 4.43, 16.175], [-2.025, 6.445, 16.172], [-0.011, 7.452, 17.685], [-1.024, 4.434, 17.693], [3.009, 6.446, 17.692], [2.001, 3.428, 17.689], [-4.043, 5.439, 17.678], [-3.035, 3.426, 19.202], [0.992, 5.444, 19.209], [-0.011, 2.421, 19.208], [4.014, 4.432, 19.208], [-2.025, 6.447, 19.205]]}, "structure_relaxed_in_r2scan": {"lattice_angstrom": [[5.035, 5.035, 0.0], [-5.035, 5.035, 0.0], [3.301, -0.339, 33.389]], "species": ["Ti", "Ti", "Ti", "Ti", "Ti", "Ru", "Ru", "Ru", "Ru", "Ru", "Ti", "Ti", "Ti", "Ti", "Ti", "O", "O", "O", "O", "O", "O", "O", "O", "C", "C", "C", "C", "C", "C", "C", "C", "C", "C", "C", "C", "C", "C", "C", "C", "C", "C", "C", "C", "C", "C", "C", "C", "C", "C", "C", "C", "C", "C", "C", "C", "C", "C", "C", "C", "C", "C", "C", "C", "C", "C", "C", "C", "C", "C", "C", "C", "C", "C", "C", "C", "C", "C", "C", "C", "C", "C", "C", "C", "C", "C", "C", "C", "C", "C", "C", "C", "C", "C", "C", "C", "C", "C", "C", "C", "C", "C", "C", "C", "C", "C", "C", "C", "C", "C", "C", "C", "C", "C", "C", "C", "C", "C", "C", "C", "C", "C", "C", "C", "C", "C", "C", "C", "C", "C", "C", "C", "C", "C", "C", "C", "C", "C", "C", "C", "C", "C", "C", "C", "C", "C", "C", "C", "C", "C", "C", "C", "C", "C", "C", "C", "C", "C", "C", "C", "C", "C", "C", "C", "C", "C", "C", "C", "C", "C", "C", "C", "C", "C", "C", "C", "O", "O", "O", "O", "O", "O", "O", "O", "Ti", "Ti", "Ti", "Ti", "Ti", "Ru", "Ru", "Ru", "Ru", "Ru", "Ti", "Ti", "Ti", "Ti", "Ti", "Ru", "Ru", "Ru", "Ru", "Ru", "Ti", "Ti", "Ti", "Ti", "Ti", "Ru", "Ru", "Ru", "Ru", "Ru"], "cartesian_positions_angstrom": [[-0.259, 6.789, -12.766], [2.772, 5.807, -12.777], [-1.264, 3.783, -12.737], [-4.281, 4.787, -12.729], [1.754, 2.774, -12.74], [-2.29, 5.77, -11.329], [-1.263, 8.814, -11.331], [-0.236, 1.792, -11.333], [1.755, 7.788, -11.324], [0.764, 4.809, -11.323], [-0.548, 6.749, -9.722], [3.055, 5.849, -9.727], [-4.189, 4.379, -9.602], [-1.262, 3.778, -9.537], [1.674, 3.182, -9.602], [-0.253, 5.186, -8.448], [-2.228, 7.341, -8.409], [-2.269, 2.37, -8.449], [4.746, 5.249, -8.41], [-2.657, 4.838, -8.344], [0.14, 2.718, -8.347], [0.208, 7.728, -8.271], [2.31, 4.863, -8.272], [-0.501, 5.073, -7.091], [-2.006, 7.525, -7.066], [-2.015, 2.483, -7.096], [4.524, 5.068, -7.067], [-2.146, 4.999, -7.049], [-0.37, 2.552, -7.052], [-0.377, 7.592, -7.018], [2.897, 4.993, -7.019], [-2.447, 6.286, -6.248], [-0.067, 6.302, -6.246], [-0.074, 3.794, -6.246], [-0.08, 8.832, -6.23], [-2.444, 3.756, -6.245], [-0.074, 1.268, -6.248], [2.594, 3.757, -6.231], [2.591, 6.288, -6.251], [-3.779, 6.296, -5.426], [1.258, 8.812, -5.421], [1.262, 6.295, -5.422], [1.261, 3.778, -5.421], [-1.258, 6.288, -5.271], [-1.26, 3.779, -5.271], [-1.26, 1.263, -5.269], [3.774, 3.778, -5.255], [1.253, 2.519, -4.499], [-3.771, 5.036, -4.498], [1.263, 5.035, -4.495], [1.255, 7.555, -4.495], [-1.259, 7.55, -4.41], [-1.259, 5.036, -4.411], [3.776, 5.039, -4.406], [-1.259, 2.52, -4.414], [0.0, 0.0, -3.561], [0.0, 2.518, -3.561], [-2.518, 2.518, -3.561], [-2.518, 5.036, -3.561], [2.518, 2.518, -3.561], [2.518, 5.036, -3.561], [0.0, 5.036, -3.561], [0.0, 7.553, -3.561], [0.0, 1.259, -2.67], [0.0, 3.777, -2.67], [-2.518, 3.777, -2.67], [-2.518, 6.294, -2.67], [2.518, 3.777, -2.67], [2.518, 6.294, -2.67], [0.0, 6.294, -2.67], [0.0, 8.812, -2.67], [-3.777, 3.777, -1.78], [1.259, 1.259, -1.78], [-1.259, 1.259, -1.78], [-1.259, 3.777, -1.78], [-1.259, 6.294, -1.78], [3.777, 3.777, -1.78], [1.259, 3.777, -1.78], [1.259, 6.294, -1.78], [-3.777, 5.036, -0.89], [1.259, 2.518, -0.89], [-1.259, 2.518, -0.89], [-1.259, 5.036, -0.89], [-1.259, 7.553, -0.89], [3.777, 5.036, -0.89], [1.259, 5.036, -0.89], [1.259, 7.553, -0.89], [-2.518, 2.518, 0.0], [-2.518, 5.036, 0.0], [0.0, 0.0, 0.0], [0.0, 2.518, 0.0], [0.0, 5.036, 0.0], [0.0, 7.553, 0.0], [2.518, 2.518, 0.0], [2.518, 5.036, 0.0], [-2.518, 3.777, 0.89], [-2.518, 6.294, 0.89], [0.0, 1.259, 0.89], [0.0, 3.777, 0.89], [0.0, 6.294, 0.89], [0.0, 8.812, 0.89], [2.518, 3.777, 0.89], [2.518, 6.294, 0.89], [-1.259, 1.259, 1.78], [-1.259, 3.777, 1.78], [-3.777, 3.777, 1.78], [1.259, 1.259, 1.78], [1.259, 3.777, 1.78], [1.259, 6.294, 1.78], [-1.259, 6.294, 1.78], [3.777, 3.777, 1.78], [-1.259, 2.518, 2.67], [-1.259, 5.036, 2.67], [-3.777, 5.036, 2.67], [1.259, 2.518, 2.67], [1.259, 5.036, 2.67], [1.259, 7.553, 2.67], [-1.259, 7.553, 2.67], [3.777, 5.036, 2.67], [0.0, 0.0, 3.561], [0.0, 2.518, 3.561], [-2.518, 2.518, 3.561], [-2.518, 5.036, 3.561], [2.518, 2.518, 3.561], [2.518, 5.036, 3.561], [0.0, 5.036, 3.561], [0.0, 7.553, 3.561], [-2.518, 6.294, 4.447], [-2.513, 3.776, 4.454], [2.513, 6.294, 4.447], [-0.002, 1.26, 4.448], [-0.0, 6.295, 4.446], [-0.002, 8.813, 4.455], [0.001, 3.777, 4.452], [2.52, 3.775, 4.448], [1.256, 6.297, 5.339], [-3.779, 6.293, 5.336], [3.771, 6.293, 5.337], [-1.26, 6.29, 5.336], [-1.262, 8.816, 5.346], [-3.773, 3.768, 5.345], [-1.254, 3.782, 5.349], [1.263, 3.769, 5.342], [1.259, 5.04, 6.213], [-1.259, 2.512, 6.216], [-3.777, 5.038, 6.213], [-1.258, 7.545, 6.213], [1.259, 7.538, 6.253], [3.78, 5.048, 6.249], [1.259, 2.501, 6.244], [-1.26, 5.049, 6.251], [0.055, 5.031, 7.118], [-0.055, 2.5, 7.12], [-0.054, 7.527, 7.123], [2.465, 5.053, 7.124], [-2.461, 7.555, 7.12], [-2.463, 2.518, 7.127], [-4.978, 5.029, 7.123], [-2.576, 5.058, 7.127], [-0.02, 3.762, 7.982], [2.497, 3.792, 7.989], [-0.021, 8.787, 7.988], [-2.538, 3.798, 8.001], [0.02, 6.271, 8.07], [0.014, 1.236, 8.068], [-2.499, 6.318, 8.074], [2.54, 6.307, 8.08], [1.214, 3.43, 8.804], [-1.291, 4.115, 8.812], [3.742, 4.087, 8.82], [1.214, 8.479, 8.831], [1.295, 1.748, 8.886], [1.304, 6.77, 8.888], [3.824, 5.799, 8.903], [-1.211, 5.812, 8.91], [-1.394, 3.541, 10.053], [1.126, 4.004, 10.058], [-1.395, 8.478, 10.05], [1.057, 8.964, 10.131], [1.482, 1.555, 10.234], [1.414, 6.546, 10.242], [4.007, 6.002, 10.243], [-1.048, 6.0, 10.284], [-0.044, 7.545, 11.2], [-4.395, 5.429, 11.457], [2.086, 3.214, 11.49], [-0.633, 4.445, 11.509], [2.88, 6.714, 11.583], [4.042, 4.446, 13.136], [-1.973, 6.474, 13.119], [-3.006, 3.476, 13.136], [1.079, 5.45, 13.149], [0.022, 2.447, 13.139], [0.022, 7.471, 14.518], [-4.008, 5.462, 14.546], [2.047, 3.442, 14.581], [-0.994, 4.468, 14.574], [3.035, 6.468, 14.598], [-3.002, 3.454, 16.103], [1.035, 5.464, 16.116], [0.022, 2.441, 16.112], [4.042, 4.449, 16.112], [-1.993, 6.456, 16.103], [0.024, 7.471, 17.591], [-0.991, 4.45, 17.612], [3.042, 6.467, 17.607], [2.032, 3.444, 17.609], [-4.008, 5.456, 17.585], [-3.0, 3.441, 19.085], [1.017, 5.456, 19.093], [0.025, 2.428, 19.092], [4.048, 4.456, 19.09], [-1.985, 6.466, 19.086]]}}], "notes_on_the_results": {"notes": ["the search could add or remove atoms at the chemical potentials given, as if from a reservoir, and the interface energy includes what that gained; had the two crystals been their only source, with pure elements left over, the same cells would give −3.41 J/m², or less if those elements reacted in turn"]}, "run_times": ["structure search with the learned potential PET-MAD, 2 runs (179 to 213 atoms): 818 to 1,305 s each on 16 vCPUs (AMD EPYC, Intel Xeon).", "r²SCAN relaxation in our DFT code (213 atoms): 397 s on 16 vCPUs (AMD EPYC).", "r²SCAN single point in our DFT code (213 atoms): 460 s on 16 vCPUs (AMD EPYC)."]}